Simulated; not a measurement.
{"formula": "Cs2LiAsS4", "space_group": "Fddd", "property": "spin–orbit splittings at the band edges", "method": {"name": "r²SCAN with spin–orbit coupling", "program": "dft", "known_error": "In our tests on 11 semiconductors with no atom heavier than tellurium, r²SCAN's split-off energies were typically 5% under the measured ones (in Carrier and Wei, arXiv:cond-mat/0403409), while its gaps are usually too narrow, and its spin splittings have had only one test against measurement (Sakano et al., arXiv:1205.3005)."}, "notes": ["The bands, and so the gap, were made self-consistent with spin–orbit coupling, with no atom moved.", "The crystal has an inversion, which with time reversal keeps every level twofold, so no band's spins are split.", "The remaining notes are on the crystal's structure and ground state.", "The gap in r²SCAN+rVV10 is typically 20 to 30% too narrow, by our tests."], "values": {"r²SCAN_gap_without_the_coupling_eV": 2.47, "r²SCAN_gap_with_the_coupling_eV": 2.47, "valence_top_at": "Γ", "conduction_bottom_at": "Γ", "valence_spin_splitting_meV": 0, "valence_spin_splitting_coefficient_α_eV_Å": 0, "conduction_spin_splitting_meV": 0, "conduction_spin_splitting_coefficient_α_eV_Å": 0}, "structure": {"origin_choice": 2, "cell": {"a": 5.879, "b": 13.419, "c": 24.481}, "sites": [["Cs", "16g", 0.125, 0.125, 0.3015], ["Li", "8a", 0.125, 0.125, 0.125], ["As", "8b", 0.125, 0.125, 0.625], ["S", "32h", 0.0937, 0.2823, 0.8248]], "relaxed_in": "r²SCAN+rVV10", "starting_structure": "a calculated one from the Alexandria database"}, "ground_state": {"method": "r²SCAN+rVV10", "program": "dft", "energy_above_hull_meV_per_atom": 30, "magnetic_order": "none"}, "notes_on_the_results": {"notes": ["Without the coupling, neither edge is a threefold level that lies clear of the other bands, so no split-off energy is given.", "The remaining notes are on the crystal's structure and ground state.", "The crystal lies 30 meV per atom above another structure of this formula, one from our own calculations in space group Fddd too but with its atoms arranged differently."]}, "run_times": {"this_property": ["r²SCAN single point, 2 runs (16 atoms): 17 s (20 k-points) and 33 s (80 k-points) on 4 vCPUs (Intel Xeon).", "r²SCAN single point with band energies (16 atoms, 20 k-points, bands at 63 k-points): 24 s on 16 vCPUs (Intel Xeon).", "r²SCAN single point with band energies, 2 runs (16 atoms, 20 k-points): 29 s (bands at 19 k-points) and 30 s (bands at 21 k-points) on 4 vCPUs (Intel Xeon).", "r²SCAN+SOC single point with band energies (16 atoms, 20 k-points, with a search for the band edges over many further k-points): 42 s on 16 vCPUs (Intel Xeon).", "Together these used 25 vCPU-minutes."]}}